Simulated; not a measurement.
{"formula": "Al2Sn(BO3)2F2", "space_group": "I4_1/amd", "property": "point defect", "of": {"defect": "O on F's site"}, "method": {"name": "r²SCAN supercell at one k-point, searched from several starting structures in PBEsol, corrected for its size, and set against HSE06's band edges", "program": "VASP 6.6.1, with our DFT code for the band edges and the permittivity, and pydefect 0.10.1 for the correction"}, "notes": ["The remaining notes are on the crystal's structure and ground state.", "The gap in r²SCAN is typically 20 to 30% too narrow, by our tests."], "caution": "Some of these results are doubtful; see the notes after them.", "values": {"host_band_gap_eV": 5.33, "stable_charges": [1, 0, -1], "transition_levels": [{"charges": "+1/0", "above_valence_band_eV": 0.06, "below_conduction_band_eV": 5.28}, {"charges": "0/-1", "above_valence_band_eV": 1.51, "below_conduction_band_eV": 3.82}], "formation_energy_with_fermi_level_at_valence_band_top_eV": {"+1": 2.77, "0": 2.82, "-1": 4.33}, "formation_energy_with_fermi_level_in_mid_gap_eV": 1.66, "growth_for_these_energies": {"favours_the_defect": "most", "chemical_potentials_from_elements_at_0_K_eV": {"O": -2.8, "F": -3.82}, "in_equilibrium_with": ["elemental Sn", "solid SnO₂ from the Materials Project", "solid Sn₃B₄O₉ from OQMD", "solid Al₆(BO₃)₅F₃ from the Materials Project"]}, "opposite_growth": {"chemical_potentials_from_elements_at_0_K_eV": {"O": -2.98, "F": -3.77}, "in_equilibrium_with": ["elemental Sn", "solid AlF₃ from the Materials Project", "solid Al₆(BO₃)₅F₃ from the Materials Project", "solid B₂O₃ from the Materials Project"], "adds_to_formation_energy_eV": 0.23}, "unpaired_electrons": {"+1": 0, "0": 1, "-1": 0}, "capture_of_a_carrier": {"charge_before": 0, "captures": "electron", "zero_phonon_line_eV": 3.82, "relaxation_energy_eV": 1.53, "mean_phonon_energy_meV": 74, "huang_rhys_factor": 20.7, "classical_barrier_to_nonradiative_capture_eV": 0.86, "emission_peak_if_radiative_eV": 2.29, "emission_width_at_300_K_eV": 0.84}}, "structure": {"origin_choice": 2, "cell": {"a": 11.868, "c": 10.301}, "sites": [["Al", "16f", 0.1229, 0, 0], ["Sn", "8e", 0, 0.25, 0.1565], ["B", "16h", 0, 0.0851, 0.7761], ["O", "16h", 0, 0.0138, 0.8801], ["O", "32i", 0.0957, 0.1276, 0.72], ["F", "16g", 0.2294, 0.4794, 0.875]], "relaxed_in": "r²SCAN", "starting_structure": "a measured one from the Crystallography Open Database"}, "ground_state": {"method": "r²SCAN", "program": "our DFT code", "energy_above_hull_meV_per_atom": 0, "magnetic_order": "none"}, "notes_on_the_results": {"notes": ["Charges from +1 to −1 were calculated, in a supercell of 52 atoms whose images lie 9.8 Å apart. There, at one mean-value k-point, away from Γ, VASP relaxed about 14 defect structures with PBEsol, and then, with r²SCAN, the best at each charge that the defect held. A relaxation stops, often at its first step in the second functional, once it is predicted to gain under 4 meV more in the first or 8 meV in the second, and that gain is counted. One that runs out of steps may have up to 50 meV left. The size correction (after Kumagai and Oba) uses a static permittivity of 4.4 to 6.1 by axis.", "Aligned by the mean electrostatic potential, HSE06's valence-band top lies 0.44 eV below r²SCAN's, and its conduction-band bottom 0.20 eV above r²SCAN's, whose gap is 4.68 eV with the supercell's settings. These values leave out spin–orbit coupling, which narrows the ground state's gap by 0.02 eV. Unless it is said below, a deep level stays put while those edges move, so its depth changes by that edge's shift.", "At a charge of −1, it has 2 Al at 1.72 Å, where F had 2 Al at 1.82 Å. At a charge of 0, with one unpaired electron and 84% of the atoms' spin on one O, it has 2 Al at 1.85 Å, where F had 2 Al at 1.82 Å. At a charge of +1, it has 1 O at 1.51 Å and 2 Al at 1.84 to 1.95 Å, where F had 2 Al at 1.82 Å, and lies 0.6 Å off the site.", "At a charge of 0 the defect can capture an electron from the conduction-band bottom, which frees 3.82 eV. The atoms then move, by 2.1 amu^½ Å in mass-weighted distance, and give 1.53 eV to phonons, so the emission peaks at 2.29 eV. Of that relaxation, 0.54 eV is the correction for the cell's size, mostly for the ions' polarisation beyond it. The motion and its forces are only those within the cell. By the forces that set off that motion, the phonons' mean energy is 74 meV, and so the Huang–Rhys factor is 21. That makes the band 0.79 eV wide at half its height in the cold, and 0.84 eV at 300 K. The two states' parabolas cross 0.86 eV up, which is the classical barrier to capture without light. Any error in HSE06's gap passes into these energies. Stiff modes rule the phonons' mean energy, so the Huang–Rhys factor is a lower bound. The electron is taken from its band's edge, though by this method it first traps itself in this crystal, by 0.88 eV, which would lower the zero-phonon line by as much. In our tests in GaN, this method's emission peaks were 0.15 to 0.9 eV too low.", "At a charge of +1 at least one starting structure didn't settle, or rearranged the whole cell, and is left out.", "F₂ and O₂ are taken as no richer than at 1000 K and 1 bar, and all else is at 0 K. With the Fermi level less than 1.00 eV below the conduction-band bottom its energy is below zero, so it would form until it had pushed the Fermi level back.", "The level (+1/0) lies inside r²SCAN's own valence band, and would leave the gap if it moved with that edge to HSE06's. The level (+1/0) lies so near the valence-band top that the charge +1 may not be stable. By this method, the last hole at a charge of +1 is bound hardly more deeply, if at all, than one that traps itself in the perfect crystal, which gains 0.97 eV with its self-interaction avoided. So it may belong or pass to the host, and that charge may not be stable. Only the nearest neighbours are listed, so longer bonds may be left out. HSE06 often makes so wide a gap too narrow, by a few tenths of an eV or, in the widest, by over 2 eV, so levels may lie further from one edge or both than is given, and one just inside the true gap may be missed. The edges' error also passes into the formation energies of charged states, and of those with a shallow or localised carrier.", "At positive charges the search also started with this O bonded to a neighbouring atom. Where that left a charge with several likely forms, r²SCAN relaxed each, and chose among them. A lower form that none of the starts leads to isn't ruled out."], "on_the_method": {"known_error": "This sort of defect wasn't checked systematically, but donors' levels deeper than 0.1 eV were 0.4 eV from measured ones on average, and anion vacancies' 0.6 eV; formation energies were 0.5 eV off for Schottky and Frenkel pairs, nearly all in halides, and a like calculation of neutral oxygen vacancies was 0.8 eV off."}}, "run_times": {"this_property": ["Our DFT code, r²SCAN single point (52 atoms, 3×3×3 k-mesh): 24 s on 4 vCPUs (AMD EPYC).", "Our DFT code, HSE06 single point (52 atoms, 2×2×2 k-mesh): 1.7 min on 16 vCPUs (AMD EPYC).", "Our DFT code, r²SCAN single point with band energies (52 atoms, 3×3×3 k-mesh, bands at 4 k-points): 11 s on 16 vCPUs (AMD EPYC).", "Our DFT code, r²SCAN DFPT Γ-point phonons, permittivity and Born charges with their ground state (52 atoms, 3×3×3 k-mesh, further k-points of its own for the field's response): 2.6 min on 16 vCPUs (AMD EPYC).", "pydefect, finite-size charge corrections, 15 runs: 2 to 4 s each on 4 vCPUs (AMD EPYC), summing to 39 s.", "Its runs, timed or not, include those on the perfect crystal, and any on an element, but not those behind its hull of competing phases."]}}